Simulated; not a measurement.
{"formula": "Er2Ti2O5S2", "space_group": "I4/mmm", "property": "relaxed structure and formation energy", "method": {"name": "r²SCAN", "program": "our DFT code", "known_error": "On compounds of trivalent lanthanides with 4f in the core in our tests, it missed measured volumes by 1.5% and five formation enthalpies by 0.1 eV per atom on average. Its competing phases and elements may have used any of our builds. Put on one zero, their energies agreed within 0.13 meV per atom in nine of ten, but about one magnetic run in fifty ended in another state."}, "notes": ["A learned potential took the relaxation's first steps, and DFT finished it. No distortion of lower symmetry was looked for, except any that an order of spins or orbitals brings, so the crystal may be unstable against one.", "The hull is built from a list of measured and predicted phases of these elements, in the same method. Most of those were relaxed by a learned potential and then loosely by DFT, which in a few left the potential's cell as it was.", "A label such as O1 counts that element's sites, in the structure's order.", "Our list of phases has no other structure of this formula, so none was compared.", "Er is calculated as trivalent, with its 4f electrons held in the core, so their moment and levels are left out. Its PAW file is pslibrary's, regenerated with an added f projector that was set by agreement with VASP.", "Holding 4f in the core leaves false steps in formation energy from one lanthanide to the next. In our tests against measurement, and relative to La₂O₃, the sesquioxides in plain r²SCAN are bound too weakly by 0.4 eV for each Pr, 0.25 for Nd and 0.1 for Sm, and too strongly by up to 0.1 for Tb to Er and 0.2 for Tm. Gd's and Lu's, with 4f in the valence, are 0.15 and 0.2 too weak on that scale. The steps are smaller in alloys. The energy above the hull mostly cancels these steps. A frozen 4f shell overstates the lanthanides' contraction. In our r²SCAN tests against measured cells, insulators' volumes were typically 2% too large with Pr or Nd and 1 to 2% too small with Dy to Tm, against 0.5% too large with Y, La or Lu."], "structure": {"cell": {"a": 3.746, "c": 22.816}, "sites": [["Er", "4e", 0, 0, 0.3334], ["Ti", "4e", 0, 0, 0.0789], ["O", "2a", 0, 0, 0], ["O", "8g", 0, 0.5, 0.1004], ["S", "4e", 0, 0, 0.2053]], "relaxed_in": "r²SCAN", "before_relaxation": {"source": "a calculated one, made by putting other elements into a structure from the Materials Project or the Crystallography Open Database and relaxing it with the learned potential PET-OMat", "space_group": "I4/mmm", "cell": {"a": 3.775, "c": 22.951}, "sites": [["Er", "4e", 0, 0, 0.3331], ["Ti", "4e", 0, 0, 0.0792], ["O", "2a", 0, 0, 0], ["O", "8g", 0, 0.5, 0.101], ["S", "4e", 0, 0, 0.2056]]}}, "values": {"formation_energy_eV_per_atom": -3.213, "energy_above_hull_meV_per_atom": 0, "band_gap_eV": 1.01, "gap_is_direct": true, "least_direct_gap_eV": 1.01, "density_g_per_cm3": 5.96, "volume_Å3_per_atom": 14.56, "magnetic_order_without_4f_moments": "none", "dimensions_of_bonding": 3, "is_polar": false, "nearest_neighbours_Å": {"Ti–O": 1.8, "Er–O": 2.41, "Er–S": 2.79}, "neighbours": {"Er": "4 O at 2.41 Å and 5 S (4 at 2.79 and 1 at 2.92 Å)", "Ti": "5 O (1 at 1.80 and 4 at 1.94 Å) and 1 S at 2.88 Å [TiO₅S octahedron, uneven bonds, angles 75 to 105°]", "O1": "2 Ti at 1.80 Å (180° apart)", "O2": "2 Ti at 1.94 Å (151° apart) and 2 Er at 2.41 Å", "S": "5 Er (4 at 2.79 and 1 at 2.92 Å) and 1 Ti at 2.88 Å"}, "shortest_distances_of_other_pairs_Å": {"Er–Ti": 3.32, "Ti–Ti": 3.6, "Er–Er": 3.75}, "lowest_mixture_of_other_formulas": [{"formula": "Er2O2S", "space_group": "P-3m1", "share_of_atoms": 0.455, "formation_energy_eV_per_atom": -3.585, "structure_is_from": "the Materials Project"}, {"formula": "TiO2", "space_group": "I4_1/amd", "share_of_atoms": 0.409, "formation_energy_eV_per_atom": -3.326, "structure_is_from": "the Materials Project"}, {"formula": "TiS2", "space_group": "P-3m1", "share_of_atoms": 0.136, "formation_energy_eV_per_atom": -1.498, "structure_is_from": "the Materials Project"}], "energy_above_that_mixture_meV_per_atom": -18}, "measured": ["Measured: band gap 1.94 eV."], "notes_on_the_results": {"notes": ["Through its 4 O and 5 S, Er shares faces with 4 Er and 4 Ti, edges with 4 Er, and corners with 4 Er and 1 Ti. Through its 5 O and 1 S, Ti shares faces with 4 Er, and corners with 1 Er and 5 Ti (Ti–O–Ti 151 to 180°).", "The formation energy is relative to hcp Er (taken without spin, though weak 5d moments would lower that metal by about 20 meV per atom in r²SCAN with 4f frozen), ω-Ti (lower in r²SCAN than its usual form), O₂ molecules and orthorhombic S₈.", "The TiO₂ in the mixture lies 14 meV per atom below its usual form, which is in space group P4_2/mnm (COD 9001681).", "The relaxed crystal is itself among the listed phases, one built by analogy with a form of Y₂Ti₂O₅S₂.", "No moments survive from a start with parallel spins.", "The band gap is direct, at Γ.", "At its size, the gap in r²SCAN is typically 20 to 40% too narrow, by our tests, and can be under half the real one."]}, "run_times": {"relaxation_and_ground_state": ["The learned potential PET-OMat, first guess at the structure, which DFT may not use (11 atoms): 8 s on 4 vCPUs (Intel Xeon).", "Our DFT code, r²SCAN single point, 2 runs (11 atoms): 7 s (72 k-points, spin-polarised) and 9 s (256 k-points) on 4 vCPUs (Intel Xeon 6975P-C).", "Our DFT code, r²SCAN relaxation (11 atoms, 128 k-points, 6 steps): 5 s on 16 vCPUs (AMD EPYC).", "Our DFT code, r²SCAN single point with band energies, 5 runs (11 atoms, 72 k-points): from 4 s (bands at 9 k-points) to 10 s (bands at 5 k-points) on 4 vCPUs, summing to 34 s.", "Together these used 5.2 vCPU-minutes."]}}